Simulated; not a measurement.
{"formula": "KLa2NbO6", "space_group": "C2/m", "property": "band gap", "method": {"name": "HSE06, without phonons or spin–orbit coupling, but for the values that name the coupling", "program": "dft"}, "notes": ["HSE06's band edges were sought on its k-mesh, at points where the ground state's bands lie at or near their edges, and where its own levels pointed to a narrower gap. So a place that symmetry doesn't fix is usually taken from those bands, and is only rough.", "Coordinates of k are in the reciprocal axes of the conventional cell."], "structure": {"cell": {"a": 12.763, "b": 5.788, "c": 8.9, "beta": 106.1}, "sites": [["K", "4i", 0.1149, 0, 0.4818], ["La", "4i", 0.1299, 0, 0.9279], ["La", "4i", 0.4105, 0, 0.7931], ["Nb", "4i", 0.3411, 0, 0.2973], ["O", "4g", 0, 0.2524, 0], ["O", "4i", 0.3224, 0, 0.4942], ["O", "8j", 0.0489, 0.2702, 0.7058], ["O", "8j", 0.2375, 0.2307, 0.1691]], "relaxed_in": "r²SCAN", "starting_structure": "a calculated one from the Materials Project"}, "values": {"band_gap_eV": 5.27, "gap_type": "direct", "valence_top_at": "near k = (0.83, 0, 0.21)", "conduction_bottom_at": "near k = (0.83, 0, 0.21)", "least_direct_gap_eV": 5.27, "band_gap_with_spin_orbit_eV": 5.27}, "ground_state": {"method": "r²SCAN", "program": "dft", "energy_above_hull_meV_per_atom": 0, "band_gap_eV": 4.22, "magnetic_order": "none"}, "notes_on_the_results": {"notes": ["The valence bands are as high at the zone-boundary point k = (0.5, 0.5, −0.5), to within 0.01 eV.", "The conduction bands are as low at the zone-boundary point k = (1, 0, −0.5), to within 0.01 eV.", "Spin–orbit coupling doesn't change the gap in r²SCAN on this structure, and so is taken not to change HSE06's."], "on_the_method": {"known_error": "In our tests on 35 oxides of early transition metals to which it gave over 4 eV, HSE06's gap was always wider than the measured one, mostly an edge of absorption, by 1.0 eV on average."}}, "run_times": {"this_property": ["HSE06 single point with band energies (20 atoms, 30 k-points, bands at 7 k-points): 29 s on 16 vCPUs (AMD EPYC).", "r²SCAN+SOC single point with band energies (20 atoms, 30 k-points, with a search for the band edges over many further k-points): 57 s on 16 vCPUs (Intel Xeon).", "Together these used 23 vCPU-minutes.", "Of these, the runs added for a study of the band edges with spin–orbit coupling (methods run: r²SCAN+SOC) used 15 vCPU-minutes.", "A calculation may also rest on runs that weren't added for it."]}}